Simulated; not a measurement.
{"formula": "As2O5", "space_group": "P2_12_12_1", "property": "relaxed structure and ground state", "method": {"name": "LAK", "program": "VASP 6.6.1", "in_general": "The crystal is relaxed with density functional theory in VASP, a plane-wave PAW code, using LAK, a meta-GGA functional, with spin. DFT starts from a learned potential's guess (PET-MAD or PET-OMat) where that lies near the starting structure, and from the starting structure too where the guess goes far. A few collinear magnetic orders are tried wherever a moment survives, and the relaxation keeps the starting symmetry unless such an order lowers it. All this is at 0 K, for perfectly ordered crystals, without zero-point energy, spin–orbit coupling, a Hubbard U or long-range dispersion forces. VASP gives the energies, forces and stresses, and our own optimiser moves the atoms and the cell, with the stress corrected for the finite cutoff."}, "structure": {"cell": {"a": 4.663, "b": 8.483, "c": 8.75}, "sites": [["As", "4a", 0.1135, 0.034, 0.2818], ["As", "4a", 0.1212, 0.6516, 0.9032], ["O", "4a", 0.0471, 0.0047, 0.4717], ["O", "4a", 0.0926, 0.3167, 0.5384], ["O", "4a", 0.1439, 0.1085, 0.7497], ["O", "4a", 0.1793, 0.5224, 0.331], ["O", "4a", 0.2139, 0.2248, 0.2524]], "relaxed_in": "LAK", "starting_structure": "a measured one from the Crystallography Open Database", "before_relaxation": {"space_group": "P2_12_12_1", "cell": {"a": 4.626, "b": 8.45, "c": 8.646}, "sites": [["As", "4a", 0.116, 0.0326, 0.2836], ["As", "4a", 0.1216, 0.6525, 0.9015], ["O", "4a", 0.05, 0.0061, 0.4743], ["O", "4a", 0.0951, 0.3166, 0.5403], ["O", "4a", 0.1329, 0.1061, 0.7547], ["O", "4a", 0.1683, 0.5155, 0.3324], ["O", "4a", 0.2112, 0.2257, 0.251]]}}, "values": {"volume_Å3_per_atom": 12.36, "density_g_per_cm3": 4.41, "formation_energy_eV_per_atom": -1.228, "band_gap_eV": 2.65, "least_direct_gap_eV": 2.65, "magnetic_order": "none"}, "measured": ["Measured at an unlisted temperature: a = 4.626 Å, b = 8.450 Å and c = 8.646 Å (Jansen, Angewandte Chemie, 1977; COD 9012846). The relaxed volume is 2.4% larger. In the measured cell, the relaxed fractional coordinates put every atom within 0.08 Å of its measured place."], "notes_on_the_results": {"notes": ["Relaxed As₂O₅: space group P2_12_12_1, 28 atoms in the primitive cell, 12.36 Å³ per atom, 4.41 g/cm³", "Neighbours: As1 has 4 O at 1.68 to 1.71 Å [AsO₄ tetrahedron, angles 100 to 118°]. As2 has 6 O at 1.79 to 1.86 Å [AsO₆ octahedron, angles 83 to 97°]. O1, O2, O3, O4 and O5 have 2 As at 1.68 to 1.86 Å (123 to 136° apart).", "Formation energy: −1.228 eV per atom, from grey As (space group R-3m) and O₂ molecules.", "Magnetism: no moments survive from a start with parallel spins.", "Band gap (LAK): 2.65 eV, direct, at Γ."]}, "run_times": {"this_calculation": ["VASP, LAK single point (28 atoms, 16 k-points, spin-polarised, light settings): 8.7 min on 4 vCPUs (Intel Xeon).", "VASP, LAK single point (28 atoms, 60 k-points): 3.5 min on 16 vCPUs (AMD EPYC).", "The learned potential PET-OMat, finite-difference Hessian to precondition DFT's relaxation (28 atoms): 12 s on 4 vCPUs (AMD EPYC).", "VASP, LAK relaxation (28 atoms, 16 k-points, 5 steps): 7.0 min on 16 vCPUs (AMD EPYC).", "VASP, LAK single point with band energies (28 atoms, 45 k-points, bands at 56 k-points): 9.6 min on 16 vCPUs (AMD EPYC).", "Together these used 5.9 vCPU-hours."]}}